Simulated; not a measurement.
{"formula": "CrPt8", "space_group": "I4/mmm", "property": "orbital make-up of the electronic states", "method": {"name": "r²SCAN, with Löwdin's projections of the states", "program": "our DFT code", "known_error": "In our tests on 61 crystals, our DFT code and VASP agreed within 0.05 eV on a centre and 1 point on a share nine times in ten, but another choice of orbitals often changes a share by 10 to 60% of itself, and typically moves a centre by 0.1 eV, or by 0.3 for an early metal's d and 0.7 for a metal's p."}, "notes": ["Our DFT code projects the states on free atoms' orbitals, made orthogonal by Löwdin's method, and our own script averages over energy, so counts and shares are approximate.", "A shell's centre is the mean energy of the middle 80% of its filled states, over all its element's atoms, and its marks are the means around their 10% and 90% points. Its count includes its share of the bonds, so a formally empty shell has one too.", "Energies are from the Fermi level, and states are counted down to −12 eV, or −17 for Cr 3d. A shell may have gaps between its marks, so its centre is a mean and needn't be a level. Weight in a distant band can pull a mark far out, and the centre too.", "Densities of states are of both spins, and are converged to about 5%, except beside narrow peaks and in dips. Those at the Fermi level are averaged over about 0.1 eV, so beside a steep edge they take in its tail.", "The rest of the states lies in shells that aren't named, such as most elements' outer s, or in no orbital, as between the atoms. Most metals' empty p shells aren't projected on, so their neighbours' counts and shares take in part of that weight.", "These states are calculated without spin–orbit coupling, which would split Pt 5d.", "The remaining notes are on the crystal's structure and ground state.", "r²SCAN can give a metal moments that are too large, or that the real one lacks, and can choose the wrong order."], "values": {"filled_shells": {"Cr 3d": {"electrons_per_atom": 4.8, "centre_eV": -2.27, "lower_mark_eV": -5.4, "upper_mark_eV": -0.3}, "Pt 5d": {"electrons_per_atom": 8.9, "centre_eV": -3.53, "lower_mark_eV": -6.2, "upper_mark_eV": -0.8}}, "states_at_the_fermi_level_per_eV_per_atom": 1.48, "mean_states_per_eV_per_atom_in_ranges_from_the_fermi_level": {"−1.5 to 0 eV": 1.17, "−0.3 to 0 eV": 1.28, "0 to 0.3 eV": 1.25, "0 to 1.5 eV": 0.55}, "shares_at_the_fermi_level_percent": {"Pt 5d": 81, "Cr 3d": 14, "the rest": 5}, "states_at_the_fermi_level_per_eV_per_atom_of_its_element": {"Cr 3d": 1.88, "Pt 5d": 1.36}}, "structure": {"cell": {"a": 8.328, "c": 3.906}, "sites": [["Cr", "2a", 0, 0, 0], ["Pt", "8h", 0.3371, 0.3371, 0], ["Pt", "8i", 0.3296, 0, 0]], "relaxed_in": "r²SCAN", "starting_structure": "a calculated one, made by putting other elements into a structure from the Materials Project or the Crystallography Open Database and relaxing it with the learned potential PET-OMat"}, "ground_state": {"method": "r²SCAN", "program": "our DFT code", "energy_above_hull_meV_per_atom": 0, "magnetic_order": "ferromagnetic"}, "notes_on_the_results": {"notes": ["Within 1.5 eV of the Fermi level the density of states, per eV and atom and averaged over about 0.1 eV, is highest (1.48) at the Fermi level. Within 1.5 eV of the Fermi level it is lowest (0.26) at +1.15 eV."]}, "run_times": {"this_property": ["Our DFT code, r²SCAN single point with density of states, 2 runs (9 atoms, 19×19×19 k-mesh for the density of states, spin-polarised): 76 s (10×10×10 k-mesh) and 2.5 min (15×15×15 k-mesh) on 16 vCPUs (AMD EPYC)."]}}